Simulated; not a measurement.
{"material": "amorphous Ta₇₉Nb₂₁ oxide", "family": "optical oxide films and glasses", "design": {"base": "Ta", "second": "Nb", "second_percent": 21, "third": null, "third_percent": 0, "fourth": null, "fourth_percent": 0}, "nominal_atomic_percent": {"Nb": 6.0, "O": 71.43, "Ta": 22.57}, "method": "One cell of this glass, which learned potentials quenched from the melt and DFT then relaxed. One cell's values scatter about the glass's. Springs kept the hot anions from pairing. So fast a quench leaves more disorder than a real glass has, and the composition may really crystallise or unmix. VASP then calculated the cells in r²SCAN+rVV10 at one k-point, without spin. A cell counts as relaxed if no force is over 0.15 eV/Å. A learned potential proposes how the ions follow a strain or a field, and directions in which it slides are pinned. That can leave one cell's modulus a fifth too high. The moduli are Voigt's averages, an upper bound. Neighbours are counted within 1.32 times the cation's usual distance to its three nearest anions, and their means are over the cations. The mean bond length averages each kind of bond's median. The formation energy is from the elements' crystals and molecules, whose runs had their own cutoff and k-meshes, with no correction. The electrons' responses are plain r²SCAN's. The spectrum is of independent electrons on a finer mesh, with the empty bands raised by HSE06's shift. Tauc's line is fitted where α is 30,000 to 200,000 per cm, and no gap is given where it ends well below the cells' lowest transitions. The index is at 633 nm, from ε∞ in a finite field, with that spectrum's dispersion.", "check_against_measurements": {"summary": "Against measurements on dense films and bulk glasses of oxides and oxynitrides, this method's mean error, and its root-mean-square error in a change, were: density 1% low and 5% (45 cases); Young's modulus 18% low and 21% (29 cases); index 1% high and 3% (34 cases); dielectric constant κ 3% low and 37% (76 cases); Tauc gap 13% low and 23% (31 cases, and 1 with no value). Over amorphous materials of all sorts, they were 1% high and 2% for 50 bond lengths, and 1% high and 13% for 53 coordination numbers. No formation energy or thermal conductivity was compared.", "properties": {"density": {"bar": "met", "least_change_taken_as_resolved": "12%"}, "Young's modulus": {"bar": "missed, with an error in a change of 21% (23% among films), against a bar of 11% and 64% for predicting no change", "least_change_taken_as_resolved": "26%"}, "refractive index": {"bar": "missed, with an error in a change of 4.1% among films, against a bar of 3.5% and 19% for predicting no change", "least_change_taken_as_resolved": "7%"}, "dielectric constant κ": {"bar": "missed, with an error in a change of 37% (45% among films), against a bar of 15% and 90% for predicting no change", "least_change_taken_as_resolved": "57%"}, "Tauc gap": {"bar": "missed, with an error in a change of 23%, against a bar of 9% and 39% for predicting no change", "least_change_taken_as_resolved": "26%"}, "mean bond length": {"bar": "missed, with an error in a change of 2.7% among films, against a bar of 2% and 22% for predicting no change", "least_change_taken_as_resolved": "4%"}, "mean coordination number": {"bar": "missed, with an error in a change of 13% (15% among films), against a bar of 10% and 69% for predicting no change", "least_change_taken_as_resolved": "17%"}}}, "atoms_in_the_cell": {"Nb": 6, "O": 70, "Ta": 22}, "density_g_per_cm3": 6.682, "youngs_modulus_gpa": 89.631, "mean_coordination": 5.429, "mean_bond_length_angstrom": 1.939, "formation_energy_ev_per_atom": -3.005, "static_dielectric_constant": 19.953, "refractive_index": 2.112, "tauc_gap_ev": 4.544, "bulk_modulus_gpa": 59.258, "shear_modulus_gpa": 35.913, "electronic_dielectric_constant": 4.268, "hse06_gap_between_levels_at_gamma_ev": 4.625, "failures": [], "structure_from_the_learned_potential": {"cubic_cell_side_angstrom": 11.246, "positions_angstrom": {"Nb": [[1.294, 1.215, 7.704], [6.381, 2.851, 3.054], [0.905, 10.887, 4.635], [5.144, 1.27, 8.927], [5.473, 3.541, 6.144], [6.1, 9.583, 2.91]], "O": [[3.604, 0.092, 8.191], [4.711, 8.718, 8.374], [8.995, 11.028, 3.371], [4.042, 4.015, 0.278], [6.753, 4.453, 10.841], [5.554, 2.305, 4.601], [9.735, 7.92, 5.447], [11.195, 7.022, 7.315], [9.486, 3.933, 0.173], [4.494, 9.167, 1.742], [0.331, 4.113, 1.625], [1.703, 6.39, 4.577], [3.715, 6.802, 11.193], [9.506, 4.36, 3.029], [9.763, 2.505, 5.018], [0.601, 3.89, 9.88], [10.568, 10.652, 5.608], [6.386, 4.727, 3.267], [2.232, 8.03, 1.86], [7.996, 2.074, 2.86], [5.767, 6.287, 1.128], [9.544, 10.556, 0.524], [8.944, 3.474, 8.707], [3.414, 0.439, 1.636], [11.195, 6.7, 2.569], [5.583, 5.246, 6.888], [0.54, 1.118, 3.709], [3.706, 7.076, 6.634], [7.996, 1.635, 0.131], [1.78, 2.177, 0.393], [1.439, 8.662, 5.287], [8.394, 1.269, 7.241], [1.879, 0.458, 6.059], [3.821, 4.919, 9.159], [8.465, 6.434, 1.925], [11.166, 8.802, 9.909], [2.288, 2.651, 8.295], [10.878, 9.201, 3.485], [5.871, 6.494, 9.316], [9.117, 6.909, 8.585], [3.38, 5.81, 2.723], [9.369, 10.445, 8.974], [1.998, 9.972, 3.238], [10.295, 1.831, 1.746], [7.155, 7.491, 6.982], [3.085, 3.157, 2.704], [10.636, 1.364, 10.339], [9.633, 4.911, 6.529], [10.416, 6.349, 11.059], [1.073, 11.073, 8.974], [1.8, 5.192, 7.001], [3.798, 4.194, 5.216], [4.779, 2.399, 7.377], [6.98, 10.767, 1.704], [5.554, 7.536, 3.295], [6.597, 2.347, 9.248], [1.984, 8.619, 7.859], [1.367, 6.276, 9.39], [8.058, 9.96, 6.136], [3.121, 9.621, 10.706], [5.472, 2.209, 1.629], [6.347, 10.998, 8.626], [0.942, 10.554, 0.556], [7.372, 3.393, 6.227], [7.925, 6.188, 4.95], [4.29, 1.476, 10.51], [0.88, 3.749, 4.234], [7.767, 8.615, 3.557], [5.568, 10.531, 4.222], [10.977, 2.077, 7.349]], "Ta": [[10.844, 10.682, 10.38], [8.019, 3.215, 10.33], [2.572, 4.536, 3.911], [9.193, 3.064, 6.793], [9.217, 9.613, 4.587], [2.058, 4.596, 8.734], [10.139, 5.53, 1.527], [5.051, 5.441, 10.718], [10.624, 2.899, 3.41], [3.577, 2.335, 1.02], [4.167, 7.186, 1.733], [7.205, 6.473, 3.314], [8.616, 0.553, 1.611], [0.052, 2.867, 0.094], [2.602, 10.083, 1.308], [5.462, 7.038, 7.594], [9.029, 6.706, 6.648], [8.031, 10.854, 7.776], [1.092, 7.97, 3.437], [1.804, 7.171, 6.516], [3.177, 9.64, 8.837], [10.883, 7.082, 9.355]]}}, "structure_relaxed_by_dft": {"cubic_cell_side_angstrom": 11.203, "positions_angstrom": {"Nb": [[1.326, 1.201, 7.696], [6.397, 2.85, 3.055], [0.922, 10.834, 4.626], [5.107, 1.282, 8.877], [5.468, 3.547, 6.098], [6.029, 9.556, 2.937]], "O": [[3.576, 0.116, 8.132], [4.657, 8.699, 8.349], [8.986, 10.98, 3.341], [4.045, 4.008, 0.253], [6.773, 4.484, 10.863], [5.556, 2.269, 4.576], [9.721, 7.875, 5.369], [11.114, 6.994, 7.271], [9.457, 3.92, 0.198], [4.462, 9.134, 1.743], [0.337, 4.077, 1.657], [1.685, 6.364, 4.554], [3.731, 6.803, 11.133], [9.44, 4.327, 3.032], [9.712, 2.437, 5.007], [0.609, 3.9, 9.84], [10.535, 10.601, 5.602], [6.34, 4.717, 3.314], [2.204, 8.008, 1.819], [8.028, 2.077, 2.85], [5.766, 6.294, 1.166], [9.484, 10.48, 0.511], [8.943, 3.475, 8.681], [3.427, 0.447, 1.653], [11.138, 6.665, 2.563], [5.58, 5.259, 6.836], [0.529, 1.093, 3.676], [3.701, 7.083, 6.569], [7.982, 1.615, 0.095], [1.791, 2.175, 0.375], [1.408, 8.637, 5.264], [8.355, 1.256, 7.252], [1.892, 0.469, 6.04], [3.852, 4.929, 9.105], [8.42, 6.417, 1.921], [11.122, 8.759, 9.888], [2.315, 2.636, 8.295], [10.843, 9.196, 3.446], [5.896, 6.495, 9.277], [9.064, 6.81, 8.565], [3.312, 5.756, 2.674], [9.35, 10.395, 8.923], [2.019, 9.919, 3.237], [10.269, 1.795, 1.692], [7.156, 7.521, 6.966], [3.059, 3.115, 2.696], [10.624, 1.357, 10.245], [9.618, 4.869, 6.475], [10.396, 6.312, 11.026], [1.12, 10.983, 8.949], [1.8, 5.16, 6.959], [3.779, 4.171, 5.176], [4.756, 2.407, 7.322], [6.902, 10.77, 1.746], [5.462, 7.511, 3.34], [6.525, 2.415, 9.224], [1.951, 8.573, 7.822], [1.386, 6.277, 9.329], [8.004, 9.937, 6.082], [3.112, 9.595, 10.674], [5.494, 2.233, 1.613], [6.3, 10.975, 8.61], [0.93, 10.547, 0.56], [7.36, 3.368, 6.21], [7.882, 6.184, 4.943], [4.266, 1.444, 10.476], [0.836, 3.706, 4.252], [7.705, 8.584, 3.543], [5.478, 10.469, 4.269], [10.96, 2.059, 7.331]], "Ta": [[10.793, 10.632, 10.338], [7.984, 3.211, 10.281], [2.522, 4.493, 3.893], [9.183, 3.02, 6.774], [9.191, 9.571, 4.574], [2.079, 4.586, 8.702], [10.071, 5.48, 1.531], [5.071, 5.447, 10.679], [10.557, 2.842, 3.382], [3.589, 2.322, 1.011], [4.129, 7.157, 1.741], [7.147, 6.48, 3.306], [8.564, 0.535, 1.598], [0.057, 2.847, 0.091], [2.589, 10.056, 1.302], [5.457, 7.049, 7.557], [9.033, 6.663, 6.616], [7.98, 10.785, 7.752], [1.075, 7.939, 3.409], [1.803, 7.136, 6.48], [3.113, 9.632, 8.805], [10.832, 7.037, 9.325]]}}, "run_times": ["melt and quench on the learned potential PET-MAD-S 1.6 (with VASP's single points, to correct its pressure), 6 runs (98 atoms): 6,843 to 9,386 s each on 4 vCPUs (AMD EPYC).", "r²SCAN+rVV10 relaxation in VASP, 6 runs (98 atoms): 492 to 1,696 s each on 16 vCPUs (AMD EPYC, Intel Xeon).", "r²SCAN response to a field in VASP, 4 runs (98 atoms): 1,904 to 3,600 s each on 16 vCPUs (AMD EPYC, Intel Xeon).", "r²SCAN+rVV10 force constants in VASP, 4 runs (98 atoms): 598 to 902 s each on 16 vCPUs (AMD EPYC, Intel Xeon).", "r²SCAN+rVV10 elastic constants in VASP, 6 runs (98 atoms): 1,279 to 1,674 s each on 16 vCPUs (AMD EPYC, Intel Xeon).", "HSE06 levels in VASP, 4 runs (98 atoms): 301 to 375 s each on 16 vCPUs (AMD EPYC, Intel Xeon).", "r²SCAN optical spectrum in VASP, 4 runs (98 atoms): 830 to 1,154 s each on 16 vCPUs (AMD EPYC).", "r²SCAN response to a field in VASP (again, by damped steps, as the Born charges had missed their sum rule), 2 runs (98 atoms): 3,771 to 4,775 s each on 16 vCPUs (AMD EPYC, Intel Xeon)."]}